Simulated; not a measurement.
{"formula": "Ca2Pd2Al", "space_group": "Fdd2", "property": "plasma frequency and Fermi velocity", "method": {"name": "r²SCAN", "program": "The DFT code and BoltzTraP2 26.3.1", "known_error": "In our tests on 28 metals, its plasma frequencies missed the measured ones by 13% in the median and were mostly too high, most of all in the magnets Fe and FeSn, at 1.7 and 2.6 times the measured."}, "notes": ["BoltzTraP2 interpolated the bands from 433 irreducible k-points. The sums over the Fermi surface are at 300 K, without spin–orbit coupling. The plasma frequency is Drude's, unscreened. All electrons are taken to have one mean free path λ, which isn't calculated. Correlations that make electrons heavier are left out."], "values": {"plasma_frequency_eV": 2.57, "rms_fermi_velocity_1e5_m_per_s": 3.47, "resistivity_times_mean_free_path_1e-16_ohm_m2": 29.4, "lowest_plasma_frequency_eV": 1.84, "highest_plasma_frequency_eV": 3.35, "resistivity_times_mean_free_path_along_best_axis_1e-16_ohm_m2": 18.6, "resistivity_times_mean_free_path_along_worst_axis_1e-16_ohm_m2": 45.3}, "structure": {"cell": {"a": 10.035, "b": 15.252, "c": 5.734}, "sites": [["Ca", "16b", 0.0818, 0.2011, 0], ["Pd", "16b", 0.0855, 0.1279, 0.4967], ["Al", "8a", 0, 0, 0.2663]], "relaxed_in": "r²SCAN", "starting_structure": "a guess, made by putting other elements into another crystal's structure, and relaxing or resizing it with learned potentials"}, "ground_state": {"method": "r²SCAN", "program": "dft", "energy_above_hull_meV_per_atom": 15, "magnetic_order": "none"}, "notes_on_the_results": {"notes": ["The plasma frequency is 3.35 eV along b, 2.27 along a and 1.84 along c, with a root mean square of 2.57. On their own k-mesh, these sums have 0.46 states per eV and atom at the Fermi level.", "The resistivity times λ is 18.6 × 10⁻¹⁶ Ω m² along b, 38.3 along a and 45.3 along c, with a harmonic mean of 29.4.", "The remaining notes are on the crystal's structure and ground state.", "The crystal lies 15 meV per atom above another structure of this formula, one from the Materials Project in space group C2/c."]}, "run_times": {"this_property": ["r²SCAN single point with band energies, 5 runs (10 atoms, 240 k-points): from 13 s (bands at 195 k-points) to 38 s (bands at 320 k-points) on 16 vCPUs, summing to 1.9 min.", "BoltzTraP2, band interpolation and Boltzmann transport, 3 runs (10 atoms, 7 bands): from 4 s (70 irreducible k-points) to 5 s (433 irreducible k-points) on 4 vCPUs, summing to 13 s.", "Together these used 32 vCPU-minutes."]}}